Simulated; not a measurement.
{"formula": "NbPtGa", "space_group": "P-6m2", "property": "Bader charges", "method": {"name": "r²SCAN, with Bader's analysis of the density", "program": "our DFT code", "known_error": "In our tests on over 100 crystals, our DFT code's and VASP's mean charges of an element differed by 0.01 e in the median, and by about 0.3 e at most, in perchlorates, where our DFT code's match a calculation with all the electrons."}, "notes": ["A Bader charge is not an oxidation state: in a salt it's usually smaller, and in an alloy it also counts how the atoms share the space.", "Our own script averages the atoms' charges, and gives any maximum of the density on a bond between two like atoms of a non-metal or metalloid to those atoms.", "Electrons between the atoms, as in an electride, count as an atom's unless the density has a maximum there.", "The values leave out spin–orbit coupling."], "values": {"mean_charges_e": {"Nb": 1.19, "Pt": -1.24, "Ga": 0.05}, "mean_basin_volumes_Å3": {"Nb": 13.8, "Pt": 19.8, "Ga": 13.7}}, "structure": {"cell": {"a": 4.379, "c": 2.844}, "sites": [["Nb", "1a", 0, 0, 0], ["Pt", "1d", "1/3", "2/3", 0.5], ["Ga", "1f", "2/3", "1/3", 0.5]], "relaxed_in": "r²SCAN", "starting_structure": "a calculated one from the Alexandria database"}, "ground_state": {"method": "r²SCAN", "program": "our DFT code", "energy_above_hull_meV_per_atom": 87, "magnetic_order": "none"}, "notes_on_the_results": {"notes": ["The remaining notes are on the crystal's structure and ground state.", "The crystal lies 87 meV per atom above another structure of this formula, one from Alexandria in space group F-43m."]}, "run_times": {"this_property": ["Our DFT code, r²SCAN single point with Bader charges (3 atoms, 5,175 k-points): 15 s on 4 vCPUs (Intel Xeon)."]}}